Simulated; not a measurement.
{"formula": "YCr5Fe7", "space_group": "Imm2", "property": "a calculation that gave no result", "of": {"calculation": "magnetocrystalline anisotropy", "settings": {"functional": "r2SCAN", "self-consistent": false}}, "method": {"name": "magnetocrystalline anisotropy, for the crystal as relaxed in r²SCAN", "program": "dft"}, "notes": ["The remaining notes are on the crystal's structure and ground state.", "r²SCAN puts the magnetic metals Cr, Fe and Co too low in energy beside many of their compounds, so one that has been made can seem unstable, most of all where that element is among its competing phases.", "r²SCAN can give a metal moments that are too large, or that the real one lacks, and can choose the wrong order.", "r²SCAN's large moments on Cr made several metals' volumes over 5% too large in our tests."], "caution": "The crystal's structure or ground state is in some doubt; see the notes after the results.", "structure": {"cell": {"a": 4.837, "b": 8.582, "c": 8.664}, "sites": [["Y", "2a", 0, 0, 0], ["Cr", "2a", 0, 0, 0.364], ["Cr", "2a", 0, 0, 0.6354], ["Cr", "2b", 0, 0.5, 0.2737], ["Cr", "4d", 0, 0.3604, 1.0011], ["Fe", "2b", 0, 0.5, 0.7197], ["Fe", "4d", 0, 0.2903, 0.508], ["Fe", "8e", 0.2473, 0.2511, 0.7518]], "relaxed_in": "r²SCAN", "starting_structure": "a calculated one from the Materials Project"}, "ground_state": {"method": "r²SCAN", "program": "dft", "energy_above_hull_meV_per_atom": 170, "magnetic_order": "ferrimagnetic"}, "notes_on_the_results": {"notes": ["The anisotropy is not settled, since spin–orbit coupling cants the spins or mixes the levels too strongly for second variation to hold. Second variation gives K = 4.32 MJ/m³, which isn't given as a value. Spin–orbit coupling is added to the collinear state by second variation. In r²SCAN the spin moments within atomic spheres are Y −0.27; Cr1 −2.78; Cr2 2.57; Cr3 −2.62; Cr4 2.46 and −2.82; Fe1 2.82; Fe2 2.82 and 2.76; Fe3 2.52 μB. The net spin moment gives μ₀M = 0.86 T. The magnetic atoms are taken to be those of Cr1, Cr2, Cr3, Cr4, Fe1, Fe2 and Fe3. The finest k-mesh has 7,776 points, with 106 empty bands and a smearing of 0.1 eV.", "The remaining notes are on the crystal's structure and ground state.", "A non-collinear magnetic order, of which none was calculated, is likely to be lower.", "In its magnetic order, a distortion strains the crystal by up to 0.4% and shifts atoms by up to 0.09 Å, which is averaged out in the structure that is given."]}, "run_times": {"this_calculation": ["r²SCAN single point with force-theorem magnetic anisotropy, 2 runs (13 atoms, 288 k-points, spin-polarised): 2.2 min and 7.9 min (2,304-point k-mesh for the non-self-consistent bands) on 16 vCPUs (AMD EPYC).", "r²SCAN single point with force-theorem magnetic anisotropy (13 atoms, 288 k-points, 7,776-point k-mesh for the non-self-consistent bands, spin-polarised): 29 min on 32 vCPUs (Intel Xeon).", "pymatgen, Ewald sums of magnetic dipoles: 1 s on 4 vCPUs (AMD EPYC).", "Together these used 18 vCPU-hours."]}}